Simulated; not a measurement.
{"series": "Selective deposition: a molecule's loss from a layer of hexyne [3-hexyne] on amorphous TiO₂ with 4.1 OH per nm², by each co-reactant", "what_changes": "the co-reactant", "about": "These values are gathered from the members' own records, and the series may have further members that aren't given here. A pair of members is compared in the methods that have both. The methods disagree on it if two put it in opposite orders, each by more than any stated margin, and it's otherwise too close to tell if one is within that margin. Signs are counted likewise. A percentage is null where the mean size is within the margin. Agreement between methods doesn't show that they're right.", "quantities": [{"quantity": "the energy of the fastest reaction's top, from the reactants, in eV", "methods_and_checks": ["Each member is the first loss from one small, full layer, of a molecule from its better-held half (or of the nearest pairs, for a disulfide). A molecule's going back as it came is left out of the losses by heat. Which sorts were searched depends on what lies near those molecules, such as a proton of the face's, so a difference between members may be their packings' doing. A lower path, or another reaction altogether, may exist. Plane-wave PAW DFT on slabs in the DFT code. Learned potentials proposed the structures, r²SCAN+rVV10 converged them, and any other method is a single point on those. Energies have no zero-point terms. The fastest of the searched reactions is taken for each member, by transition-state theory at 250 °C and 10 Pa, so its sort can change along the series. No rate can exceed the gas's collisions with a site. A star marks what is bound to the surface, and an amorphous face is one small patch, whose sites may not be typical. A product can fall back until its by-product leaves, or until a further step uses it up, which is assumed to take a second. An H atom that splits off an arriving molecule on a metal is assumed not to return. This method's transition states missed our check against measurements: r²SCAN+rVV10 put 18 of 19, mostly of small molecules on silicon and metals, lower against the gas than experiments do, and was off by 0.38 eV on average (76% of their mean size, or 3.7 decades in a rate at 250 °C), and rev-vdW-DF2 by 0.30 eV (59%). A second check judged r²SCAN+rVV10's mean errors by pass marks that we fixed beforehand. Its measurements are mostly of small molecules, and its desorptions mostly of weakly bound ones, near 200 K. The 55 free-energy barriers to desorption from metals were 22% off, mostly too high, which passes, but is no better than guessing one value for all (rev-vdW-DF2 was 30% off, mostly too low, and misses). Without Au and Ag r²SCAN+rVV10's error is 32%, which would miss. The 31 on bare oxides and graphite were 18% off, which passes (rev-vdW-DF2 was 29% off, and misses). The 20 prefactors of desorption were 1.5 decades off, mostly too high, which only just passes, but is no better than guessing one value for all. The 16 free-energy barriers to a first reaction on metals were 26% off, mostly too low, which misses (rev-vdW-DF2 was 26% off, mostly too low, and misses). The 14 free-energy barriers to a layer's decomposition on metals were 51% off, mostly too high, which misses, and is no better than guessing one value for all (rev-vdW-DF2 was 50% off, and misses). The worst was four times too high, in a perfect layer that left its fragments no free site, and 3 more layers gave no value. The 10 chances that a precursor reacts at a collision were 4.2 decades off, too high in 8, which misses, and is no better than guessing one value for all (rev-vdW-DF2 was 4.0 decades off, too high in 8, and misses). About half of those references are our estimates from the dose that saturates a face, whereas the calculation is for its best site. The 12 chances that H₂ or CH₄ reacts at a collision with a metal were 1.6 decades off, too high in 12, which passes (rev-vdW-DF2 was 1.0 decades off, too high in 10, and passes). The 43 full layers' densities were 27% off, which misses. On metals the outcome was right for 42 of 43 molecules that react on heating, and 18 of 27 that leave whole, which misses. Another 5 of its slowest cases hadn't ended. No rate was checked for a precursor of Mo, Ru or Hf, on a native oxide, or for any precursor on a layer. These are calculated steps on ideal slabs, and no forecast of whether or where a film grows, even where the methods agree. A rule that we built on such steps called 22 of 50 published cases of selective deposition rightly (44%), where always saying “no selectivity” gets 25."], "members": [{"member": "H₂ [hydrogen]", "note": "C₆H₁₁O* + H₂ → C₆H₁₂O + H*. In r²SCAN+rVV10 its products lie 0.65 eV above that top, which can matter more to its rate. The layer is crowded, in that its weakest molecule gains 0.5 eV less than a lone one in r²SCAN+rVV10. Any one molecule's loss can relieve that, so a fast loss may only thin the layer. The C₆H₁₂O that leaves is the enol. The ketone wasn't searched, and may leave sooner.", "r²SCAN+rVV10": 1.45, "rev-vdW-DF2": 1.51, "optB88-vdW": 1.54, "HSE06-D3(BJ)": 1.47, "ωB97M-V": 1.51}, {"member": "H₂O [water]", "note": "C₆H₁₁O* + H₂O → C₆H₁₂O + OH*. In r²SCAN+rVV10 its products lie 0.41 eV above that top, which can matter more to its rate. The layer is crowded, in that its weakest molecule gains 0.5 eV less than a lone one in r²SCAN+rVV10. Any one molecule's loss can relieve that, so a fast loss may only thin the layer. The C₆H₁₂O that leaves is the enol. The ketone wasn't searched, and may leave sooner. ", "r²SCAN+rVV10": 0.02, "rev-vdW-DF2": 0.17, "optB88-vdW": 0.14, "HSE06-D3(BJ)": 0.21, "ωB97M-V": 0.14}], "agreement": {"margin": 0.03, "all methods": {"on_each_member's_sign": {"agree": 1, "disagree": 0, "too_close_to_tell": 1}, "on_each_pair's_order": {"agree": 1, "disagree": 0}}, "rev-vdW-DF2 against r²SCAN+rVV10": {"on_each_member's_sign": {"agree": 1, "disagree": 0, "too_close_to_tell": 1}, "on_each_pair's_order": {"agree": 1, "disagree": 0}, "mean_difference": 0.105, "mean_absolute_difference_as_percent_of_the_mean_size": 14.3, "mean_absolute_difference_in_changes_between_members_as_percent_of_their_mean_size": 6.3}, "optB88-vdW against r²SCAN+rVV10": {"on_each_member's_sign": {"agree": 1, "disagree": 0, "too_close_to_tell": 1}, "on_each_pair's_order": {"agree": 1, "disagree": 0}, "mean_difference": 0.105, "mean_absolute_difference_as_percent_of_the_mean_size": 14.3, "mean_absolute_difference_in_changes_between_members_as_percent_of_their_mean_size": 2.1}, "HSE06-D3(BJ) against r²SCAN+rVV10": {"on_each_member's_sign": {"agree": 1, "disagree": 0, "too_close_to_tell": 1}, "on_each_pair's_order": {"agree": 1, "disagree": 0}, "mean_difference": 0.105, "mean_absolute_difference_as_percent_of_the_mean_size": 14.3, "mean_absolute_difference_in_changes_between_members_as_percent_of_their_mean_size": 11.9}, "ωB97M-V against r²SCAN+rVV10": {"on_each_member's_sign": {"agree": 1, "disagree": 0, "too_close_to_tell": 1}, "on_each_pair's_order": {"agree": 1, "disagree": 0}, "mean_difference": 0.09, "mean_absolute_difference_as_percent_of_the_mean_size": 12.2, "mean_absolute_difference_in_changes_between_members_as_percent_of_their_mean_size": 4.2}}}, {"quantity": "the fastest reaction's barrier from the bound molecule, in eV", "methods_and_checks": ["Each member is the first loss from one small, full layer, of a molecule from its better-held half (or of the nearest pairs, for a disulfide). A molecule's going back as it came is left out of the losses by heat. Which sorts were searched depends on what lies near those molecules, such as a proton of the face's, so a difference between members may be their packings' doing. A lower path, or another reaction altogether, may exist. Plane-wave PAW DFT on slabs in the DFT code. Learned potentials proposed the structures, r²SCAN+rVV10 converged them, and any other method is a single point on those. Energies have no zero-point terms. The fastest of the searched reactions is taken for each member, by transition-state theory at 250 °C and 10 Pa, so its sort can change along the series. No rate can exceed the gas's collisions with a site. A star marks what is bound to the surface, and an amorphous face is one small patch, whose sites may not be typical. A product can fall back until its by-product leaves, or until a further step uses it up, which is assumed to take a second. An H atom that splits off an arriving molecule on a metal is assumed not to return. This method's transition states missed our check against measurements: r²SCAN+rVV10 put 18 of 19, mostly of small molecules on silicon and metals, lower against the gas than experiments do, and was off by 0.38 eV on average (76% of their mean size, or 3.7 decades in a rate at 250 °C), and rev-vdW-DF2 by 0.30 eV (59%). A second check judged r²SCAN+rVV10's mean errors by pass marks that we fixed beforehand. Its measurements are mostly of small molecules, and its desorptions mostly of weakly bound ones, near 200 K. The 55 free-energy barriers to desorption from metals were 22% off, mostly too high, which passes, but is no better than guessing one value for all (rev-vdW-DF2 was 30% off, mostly too low, and misses). Without Au and Ag r²SCAN+rVV10's error is 32%, which would miss. The 31 on bare oxides and graphite were 18% off, which passes (rev-vdW-DF2 was 29% off, and misses). The 20 prefactors of desorption were 1.5 decades off, mostly too high, which only just passes, but is no better than guessing one value for all. The 16 free-energy barriers to a first reaction on metals were 26% off, mostly too low, which misses (rev-vdW-DF2 was 26% off, mostly too low, and misses). The 14 free-energy barriers to a layer's decomposition on metals were 51% off, mostly too high, which misses, and is no better than guessing one value for all (rev-vdW-DF2 was 50% off, and misses). The worst was four times too high, in a perfect layer that left its fragments no free site, and 3 more layers gave no value. The 10 chances that a precursor reacts at a collision were 4.2 decades off, too high in 8, which misses, and is no better than guessing one value for all (rev-vdW-DF2 was 4.0 decades off, too high in 8, and misses). About half of those references are our estimates from the dose that saturates a face, whereas the calculation is for its best site. The 12 chances that H₂ or CH₄ reacts at a collision with a metal were 1.6 decades off, too high in 12, which passes (rev-vdW-DF2 was 1.0 decades off, too high in 10, and passes). The 43 full layers' densities were 27% off, which misses. On metals the outcome was right for 42 of 43 molecules that react on heating, and 18 of 27 that leave whole, which misses. Another 5 of its slowest cases hadn't ended. No rate was checked for a precursor of Mo, Ru or Hf, on a native oxide, or for any precursor on a layer. These are calculated steps on ideal slabs, and no forecast of whether or where a film grows, even where the methods agree. A rule that we built on such steps called 22 of 50 published cases of selective deposition rightly (44%), where always saying “no selectivity” gets 25."], "members": [{"member": "H₂ [hydrogen]", "note": "C₆H₁₁O* + H₂ → C₆H₁₂O + H*. In r²SCAN+rVV10 its products lie 0.65 eV above that top, which can matter more to its rate. The layer is crowded, in that its weakest molecule gains 0.5 eV less than a lone one in r²SCAN+rVV10. Any one molecule's loss can relieve that, so a fast loss may only thin the layer. The C₆H₁₂O that leaves is the enol. The ketone wasn't searched, and may leave sooner.", "r²SCAN+rVV10": 1.51, "rev-vdW-DF2": 1.58, "optB88-vdW": 1.64, "HSE06-D3(BJ)": 1.56}, {"member": "H₂O [water]", "note": "C₆H₁₁O* + H₂O → C₆H₁₂O + OH*. In r²SCAN+rVV10 its products lie 0.41 eV above that top, which can matter more to its rate. The layer is crowded, in that its weakest molecule gains 0.5 eV less than a lone one in r²SCAN+rVV10. Any one molecule's loss can relieve that, so a fast loss may only thin the layer. The C₆H₁₂O that leaves is the enol. The ketone wasn't searched, and may leave sooner. ", "r²SCAN+rVV10": 0.91, "rev-vdW-DF2": 0.9, "optB88-vdW": 0.93, "HSE06-D3(BJ)": 0.98, "ωB97M-V": 0.98}], "agreement": {"margin": 0.03, "all methods": {"on_each_member's_sign": {"agree": 2, "disagree": 0}, "on_each_pair's_order": {"agree": 1, "disagree": 0}}, "rev-vdW-DF2 against r²SCAN+rVV10": {"on_each_member's_sign": {"agree": 2, "disagree": 0}, "on_each_pair's_order": {"agree": 1, "disagree": 0}, "mean_difference": 0.03, "mean_absolute_difference_as_percent_of_the_mean_size": 3.3, "mean_absolute_difference_in_changes_between_members_as_percent_of_their_mean_size": 13.3}, "optB88-vdW against r²SCAN+rVV10": {"on_each_member's_sign": {"agree": 2, "disagree": 0}, "on_each_pair's_order": {"agree": 1, "disagree": 0}, "mean_difference": 0.075, "mean_absolute_difference_as_percent_of_the_mean_size": 6.2, "mean_absolute_difference_in_changes_between_members_as_percent_of_their_mean_size": 18.3}, "HSE06-D3(BJ) against r²SCAN+rVV10": {"on_each_member's_sign": {"agree": 2, "disagree": 0}, "on_each_pair's_order": {"agree": 1, "disagree": 0}, "mean_difference": 0.06, "mean_absolute_difference_as_percent_of_the_mean_size": 5.0, "mean_absolute_difference_in_changes_between_members_as_percent_of_their_mean_size": 3.3}}}, {"quantity": "the fastest reaction's effective free-energy barrier G at 250 °C and 10 Pa, in eV, such that its rate for a site is (kT/h) exp(−G/kT)", "methods_and_checks": ["Each member is the first loss from one small, full layer, of a molecule from its better-held half (or of the nearest pairs, for a disulfide). A molecule's going back as it came is left out of the losses by heat. Which sorts were searched depends on what lies near those molecules, such as a proton of the face's, so a difference between members may be their packings' doing. A lower path, or another reaction altogether, may exist. Plane-wave PAW DFT on slabs in the DFT code. Learned potentials proposed the structures, r²SCAN+rVV10 converged them, and any other method is a single point on those. Energies have no zero-point terms. The fastest of the searched reactions is taken for each member, by transition-state theory at 250 °C and 10 Pa, so its sort can change along the series. No rate can exceed the gas's collisions with a site. A star marks what is bound to the surface, and an amorphous face is one small patch, whose sites may not be typical. A product can fall back until its by-product leaves, or until a further step uses it up, which is assumed to take a second. An H atom that splits off an arriving molecule on a metal is assumed not to return. This method's transition states missed our check against measurements: r²SCAN+rVV10 put 18 of 19, mostly of small molecules on silicon and metals, lower against the gas than experiments do, and was off by 0.38 eV on average (76% of their mean size, or 3.7 decades in a rate at 250 °C), and rev-vdW-DF2 by 0.30 eV (59%). A second check judged r²SCAN+rVV10's mean errors by pass marks that we fixed beforehand. Its measurements are mostly of small molecules, and its desorptions mostly of weakly bound ones, near 200 K. The 55 free-energy barriers to desorption from metals were 22% off, mostly too high, which passes, but is no better than guessing one value for all (rev-vdW-DF2 was 30% off, mostly too low, and misses). Without Au and Ag r²SCAN+rVV10's error is 32%, which would miss. The 31 on bare oxides and graphite were 18% off, which passes (rev-vdW-DF2 was 29% off, and misses). The 20 prefactors of desorption were 1.5 decades off, mostly too high, which only just passes, but is no better than guessing one value for all. The 16 free-energy barriers to a first reaction on metals were 26% off, mostly too low, which misses (rev-vdW-DF2 was 26% off, mostly too low, and misses). The 14 free-energy barriers to a layer's decomposition on metals were 51% off, mostly too high, which misses, and is no better than guessing one value for all (rev-vdW-DF2 was 50% off, and misses). The worst was four times too high, in a perfect layer that left its fragments no free site, and 3 more layers gave no value. The 10 chances that a precursor reacts at a collision were 4.2 decades off, too high in 8, which misses, and is no better than guessing one value for all (rev-vdW-DF2 was 4.0 decades off, too high in 8, and misses). About half of those references are our estimates from the dose that saturates a face, whereas the calculation is for its best site. The 12 chances that H₂ or CH₄ reacts at a collision with a metal were 1.6 decades off, too high in 12, which passes (rev-vdW-DF2 was 1.0 decades off, too high in 10, and passes). The 43 full layers' densities were 27% off, which misses. On metals the outcome was right for 42 of 43 molecules that react on heating, and 18 of 27 that leave whole, which misses. Another 5 of its slowest cases hadn't ended. No rate was checked for a precursor of Mo, Ru or Hf, on a native oxide, or for any precursor on a layer. These are calculated steps on ideal slabs, and no forecast of whether or where a film grows, even where the methods agree. A rule that we built on such steps called 22 of 50 published cases of selective deposition rightly (44%), where always saying “no selectivity” gets 25."], "members": [{"member": "H₂ [hydrogen]", "note": "C₆H₁₁O* + H₂ → C₆H₁₂O + H*. In r²SCAN+rVV10 its products lie 0.65 eV above that top, which can matter more to its rate. In r²SCAN+rVV10 that rate is 10^-13.1 s⁻¹. The layer is crowded, in that its weakest molecule gains 0.5 eV less than a lone one in r²SCAN+rVV10. Any one molecule's loss can relieve that, so a fast loss may only thin the layer. The C₆H₁₂O that leaves is the enol. The ketone wasn't searched, and may leave sooner.", "r²SCAN+rVV10": 2.72, "rev-vdW-DF2": 2.7, "optB88-vdW": 2.99, "HSE06-D3(BJ)": 2.7}, {"member": "H₂O [water]", "note": "C₆H₁₁O* + H₂O → C₆H₁₂O + OH*. In r²SCAN+rVV10 its products lie 0.41 eV above that top, which can matter more to its rate. In r²SCAN+rVV10 that rate is 10^0.3 s⁻¹. The layer is crowded, in that its weakest molecule gains 0.5 eV less than a lone one in r²SCAN+rVV10. Any one molecule's loss can relieve that, so a fast loss may only thin the layer. The C₆H₁₂O that leaves is the enol. The ketone wasn't searched, and may leave sooner. ", "r²SCAN+rVV10": 1.32, "rev-vdW-DF2": 1.46, "optB88-vdW": 1.45, "HSE06-D3(BJ)": 1.5, "ωB97M-V": 1.44}], "agreement": {"margin": 0.05, "all methods": {"on_each_member's_sign": {"agree": 2, "disagree": 0}, "on_each_pair's_order": {"agree": 1, "disagree": 0}}, "rev-vdW-DF2 against r²SCAN+rVV10": {"on_each_member's_sign": {"agree": 2, "disagree": 0}, "on_each_pair's_order": {"agree": 1, "disagree": 0}, "mean_difference": 0.06, "mean_absolute_difference_as_percent_of_the_mean_size": 4.0, "mean_absolute_difference_in_changes_between_members_as_percent_of_their_mean_size": 11.4}, "optB88-vdW against r²SCAN+rVV10": {"on_each_member's_sign": {"agree": 2, "disagree": 0}, "on_each_pair's_order": {"agree": 1, "disagree": 0}, "mean_difference": 0.2, "mean_absolute_difference_as_percent_of_the_mean_size": 9.9, "mean_absolute_difference_in_changes_between_members_as_percent_of_their_mean_size": 10.0}, "HSE06-D3(BJ) against r²SCAN+rVV10": {"on_each_member's_sign": {"agree": 2, "disagree": 0}, "on_each_pair's_order": {"agree": 1, "disagree": 0}, "mean_difference": 0.08, "mean_absolute_difference_as_percent_of_the_mean_size": 5.0, "mean_absolute_difference_in_changes_between_members_as_percent_of_their_mean_size": 14.3}}}]}